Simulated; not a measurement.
{"formula": "Zr6NiP2", "space_group": "P-62m", "property": "plasma frequency and Fermi velocity", "method": {"name": "r²SCAN", "program": "The DFT code and BoltzTraP2 26.3.1", "known_error": "In our tests on 28 metals, its plasma frequencies missed the measured ones by 13% in the median and were mostly too high, most of all in the magnets Fe and FeSn, at 1.7 and 2.6 times the measured."}, "notes": ["BoltzTraP2 interpolated the bands from 120 irreducible k-points. The sums over the Fermi surface are at 300 K, without spin–orbit coupling. The plasma frequency is Drude's, unscreened. All electrons are taken to have one mean free path λ, which isn't calculated. Correlations that make electrons heavier are left out."], "structure": {"cell": {"a": 7.337, "c": 3.605}, "sites": [["Zr", "3f", 0.4169, 0, 0], ["Zr", "3g", 0.7487, 0, 0.5], ["Ni", "1a", 0, 0, 0], ["P", "2d", "1/3", "2/3", 0.5]], "relaxed_in": "r²SCAN", "starting_structure": "a calculated one from the Alexandria database"}, "values": {"plasma_frequency_eV": 3.12, "rms_fermi_velocity_1e5_m_per_s": 3.1, "resistivity_times_mean_free_path_1e-16_ohm_m2": 16.3, "lowest_plasma_frequency_eV": 2.21, "highest_plasma_frequency_eV": 4.4, "resistivity_times_mean_free_path_along_best_axis_1e-16_ohm_m2": 8.39, "resistivity_times_mean_free_path_along_worst_axis_1e-16_ohm_m2": 30.9}, "ground_state": {"method": "r²SCAN", "program": "dft", "energy_above_hull_meV_per_atom": 43, "magnetic_order": "none"}, "notes_on_the_results": {"notes": ["The plasma frequency is 2.21 eV in the ab plane and 4.40 along c, with a root mean square of 3.12. On their own k-mesh, these sums have 0.72 states per eV and atom at the Fermi level.", "The resistivity times λ is 30.9 × 10⁻¹⁶ Ω m² in the ab plane and 8.39 along c, with a harmonic mean of 16.3."]}, "run_times": {"this_property": ["r²SCAN single point with band energies, 2 runs (9 atoms, 297 k-points): 10 s (bands at 56 k-points) and 21 s (bands at 120 k-points) on 4 vCPUs (AMD EPYC).", "r²SCAN single point with band energies (9 atoms, 297 k-points, bands at 320 k-points): 17 s on 16 vCPUs (AMD EPYC).", "BoltzTraP2, band interpolation and Boltzmann transport, 2 runs (9 atoms, 7 bands): 3 s (56 irreducible k-points) and 3 s (120 irreducible k-points) on 4 vCPUs (Intel Xeon).", "Together these used 7.0 vCPU-minutes."]}}